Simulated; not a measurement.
{"formula": "Fe2Pd3Pt2", "space_group": "Cmmm", "property": "band gap", "method": {"name": "HSE06, without phonons or spin–orbit coupling", "program": "dft", "known_error": "In our tests HSE06 closed several narrow gaps, of up to 0.3 eV, and an optical one of 0.75 eV. A zero can also be false where the real crystal has a lower symmetry."}, "notes": ["The remaining notes are on the crystal's structure and ground state.", "r²SCAN puts the magnetic metals Cr, Fe and Co too low in energy beside many of their compounds, so one that has been made can seem unstable, most of all where that element is among its competing phases.", "r²SCAN can give a metal moments that are too large, or that the real one lacks, and can choose the wrong order."], "values": {"band_gap_eV": 0.0}, "structure": {"cell": {"a": 2.726, "b": 27.305, "c": 2.74}, "sites": [["Fe", "4i", 0, 0.1409, 0], ["Pd", "2a", 0, 0, 0], ["Pd", "4j", 0, 0.4251, 0.5], ["Pt", "4j", 0, 0.2939, 0.5]], "relaxed_in": "r²SCAN", "starting_structure": "a calculated one from the Alexandria database"}, "ground_state": {"method": "r²SCAN", "program": "dft", "energy_above_hull_meV_per_atom": 55, "band_gap_eV": 0.0, "band_gap_with_spin_orbit_eV": 0.0, "magnetic_order": "antiferromagnetic"}, "run_times": {"this_property": ["HSE06 single point with band energies (14 atoms, 90 k-points, bands at 14 k-points, spin-polarised): 3.2 min on 16 vCPUs (AMD EPYC).", "HSE06 single point (14 atoms, 90 k-points, spin-polarised): 72 s on 16 vCPUs (AMD EPYC).", "Together these used 70 vCPU-minutes."]}}